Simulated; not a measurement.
{"formula": "Y2Ru5Ga9", "space_group": "I4/mmm", "property": "electric field gradients and quadrupole couplings", "method": {"name": "r²SCAN", "program": "dft", "known_error": "In our tests on 74 crystals, 83 quadrupole couplings of various elements lay typically 10% from the measured ones, and within 25% four times in five, though small ones can be far off."}, "notes": ["The gradients are for atoms at rest. Vzz is the tensor's principal value of largest size. A coupling is the size of eQVzz/h, for the isotope's tabulated quadrupole moment Q (Stone, IAEA, INDC(NDS)-0833, 2021). A site's number counts its element's sites in the structure's order."], "caution": "Some of these results are doubtful; see the notes after them.", "structure": {"cell": {"a": 6.128, "c": 13.409}, "sites": [["Y", "4c", 0, 0.5, 0], ["Ru", "2a", 0, 0, 0], ["Ru", "4d", 0, 0.5, 0.25], ["Ru", "4e", 0, 0, 0.3203], ["Ga", "2b", 0, 0, 0.5], ["Ga", "16m", 0.209, 0.209, 0.1493]], "relaxed_in": "r²SCAN", "starting_structure": "a calculated one, made by putting other elements into a structure from the Materials Project or the Crystallography Open Database and relaxing it with the learned potential PET-OMat"}, "values": {"sites": {"Y": {"Vzz_1e21_V_per_m2": 11.3, "asymmetry": 0.92}, "Ru1": {"Vzz_1e21_V_per_m2": 1.17, "asymmetry": 0.0, "isotope": "101Ru", "quadrupole_coupling_size_MHz": 13.0, "highest_NQR_line_MHz": 3.9}, "Ru2": {"Vzz_1e21_V_per_m2": -6.74, "asymmetry": 0.0, "isotope": "101Ru", "quadrupole_coupling_size_MHz": 75.0, "highest_NQR_line_MHz": 22.5}, "Ru3": {"Vzz_1e21_V_per_m2": -4.78, "asymmetry": 0.0, "isotope": "101Ru", "quadrupole_coupling_size_MHz": 53.2, "highest_NQR_line_MHz": 15.9}, "Ga1": {"Vzz_1e21_V_per_m2": -16.9, "asymmetry": 0.0, "Vzz_axis": "along c (towards a neighbouring Ru)", "isotope": "69Ga", "quadrupole_coupling_size_MHz": 69.8, "highest_NQR_line_MHz": 34.9}, "Ga2": {"Vzz_1e21_V_per_m2": 6.11, "asymmetry": 0.49, "Vzz_axis": "at 50° to its shortest bond (to Ru)", "isotope": "69Ga", "quadrupole_coupling_size_MHz": 25.2, "highest_NQR_line_MHz": 13.1}}}, "ground_state": {"method": "r²SCAN", "program": "dft", "energy_above_hull_meV_per_atom": 0, "magnetic_order": "none"}, "notes_on_the_results": {"notes": ["By Löwdin's projections, Ga1's p orbital along the axis of Vzz holds 0.77 electrons, and the two across it 0.58 each on average; Ga2's p orbital along the axis of Vzz holds 0.69 electrons, and the two across it 0.77 each on average. These counts move charge from anions to cations, so they compare only between sites with like neighbours, and to about 0.03 electron. In our tests an imbalance of under 0.2 electron followed the gradient poorly.", "At Y, Ru1, Ru2 and Ru3, a coarser mesh of k-points may change the gradient by up to a quarter, or by 0.04 × 10²¹ V/m² where it is small.", "Where the asymmetry is near 1, Vzz's sign and axis say little."]}, "run_times": {"this_property": ["r²SCAN single point with electric field gradients (16 atoms, 864 k-points): 14 s on 16 vCPUs (AMD EPYC).", "r²SCAN single point with electric field gradients (16 atoms, 392 k-points): 31 s on 4 vCPUs (AMD EPYC).", "r²SCAN single point (16 atoms, 392 k-points): 49 s on 4 vCPUs (AMD EPYC).", "Together these used 9.1 vCPU-minutes."]}}